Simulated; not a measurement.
{"formula": "C7H4Cl2N4", "space_group": "P2_1/c", "property": "refractive index and optical absorption", "method": {"name": "r²SCAN+rVV10 by independent particles, moved to HSE06's gap, without excitons, local fields, phonons or spin–orbit coupling", "program": "dft", "known_error": "In our tests on three crystals of molecules or rare-gas atoms the refractive index was 6 to 9% too high, partly because their relaxed cells are denser than the measured ones."}, "notes": ["Local fields, which are strong in a molecule or a molecular ion, would lower the index most along its bonds, and can halve the birefringence.", "The onsets rest on HSE06's gap, which is too narrow in such crystals, and leave out excitons, which lower a real edge and so take back much of that error, or reverse it. In our two tests, that gap lay 0.3 and 0.4 eV above the measured edge of absorption.", "The remaining notes are on the crystal's structure and ground state.", "In a crystal of molecules, the gap in r²SCAN+rVV10 was typically 35 to 45% narrower than by G₀W₀ in our tests."], "values": {"refractive_index_at_long_wavelengths": 1.83, "electronic_permittivity": 3.34, "refractive_index_at_589_nm": 1.88, "refractive_index_at_589_nm_by_polarisation": {"at 18° from a": 1.58, "along b": 2.0, "at 20° from c": 2.02}, "birefringence_at_long_wavelengths": 0.394, "birefringence_at_589_nm": 0.441, "abbe_number": 22, "onset_of_direct_absorption_at_1_per_μm_eV": 4.37, "onset_above_band_gap_eV": 0.33, "onset_of_direct_absorption_at_10_per_μm_eV": 4.47, "direct_absorption_at_589_nm_per_μm": 0, "efficiency_of_an_ideal_solar_cell_0.5_μm_thick_by_direct_absorption_percent": 0.0}, "structure": {"cell": {"a": 3.661, "b": 8.917, "c": 24.761, "beta": 91.26}, "sites": [["C", "4e", 0.0073, 0.1618, 0.4177], ["C", "4e", 0.0796, 0.0405, 0.8856], ["C", "4e", 0.0735, 0.643, 0.6505], ["C", "4e", 0.1058, 0.7093, 0.1335], ["C", "4e", 0.1515, 0.2307, 0.9527], ["C", "4e", 0.1885, 0.0814, 0.9376], ["C", "4e", 0.2947, 0.609, 0.2245], ["H", "4e", -0.0147, 0.0457, 0.4297], ["H", "4e", 0.1739, 0.6059, 0.6897], ["H", "4e", 0.2048, 0.6995, 0.2498], ["H", "4e", 0.3041, -0.0014, 0.9649], ["N", "4e", 0.2582, 0.6032, 0.1702], ["N", "4e", 0.4043, 0.0274, 0.6532], ["N", "4e", 0.4583, 0.0144, 0.7411], ["N", "4e", 0.5226, 0.0955, 0.696], ["Cl", "4e", 0.1442, 0.641, 0.3644], ["Cl", "4e", 0.2994, 0.2163, 0.5167]], "relaxed_in": "r²SCAN+rVV10", "starting_structure": "a measured one from the Crystallography Open Database"}, "ground_state": {"method": "r²SCAN+rVV10", "program": "dft", "energy_above_hull_meV_per_atom": 359, "magnetic_order": "none"}, "notes_on_the_results": {"notes": ["Every transition is moved up by 0.85 eV, which makes the least direct gap 4.35 eV, as in HSE06. The band gap in HSE06 is 4.04 eV, and without phonons nothing is absorbed between the two.", "The transition across r²SCAN+rVV10's least direct gap, at Γ, is forbidden or nearly so: its Kane energy 2|p|²/m is under 0.01 eV. The first transition at that point whose mean Kane energy is 1 eV or more lies 0.61 eV higher.", "Some polarisation reaches 1 per μm at 4.36 eV, and at 4.71 eV all of them do, a spread of 0.35 eV. The first polarisation lies at 26° from c and the last at 15° from a, 80° apart.", "Up to 11 eV, the mean ε₂, smoothed by 0.1 eV, has 5 peaks, of which the lowest in energy and the most prominent are 4.3 at 4.9 eV, 5.2 at 5.8 eV, 3.2 at 6.3 eV and 1.8 at 8.0 eV.", "The remaining notes are on the crystal's structure and ground state.", "Its volume ends 6% smaller than in the measured structure from which it began. The calculation leaves out thermal and zero-point expansion."]}, "run_times": {"this_property": ["HSE06 single point with band energies (68 atoms, 15 k-points, bands at 7 k-points): 53 s on 32 vCPUs (Intel Xeon).", "r²SCAN+rVV10 single point with independent-particle optics (68 atoms, 24 k-points, 12-point k-mesh for the optics, 314 bands, k·p interpolation between the k-points): 60 s on 16 vCPUs (Intel Xeon).", "r²SCAN+rVV10 single point with independent-particle optics (68 atoms, 24 k-points, 1 k-point for the optics, 109 empty bands): 49 s on 16 vCPUs (Intel Xeon).", "Together these used 57 vCPU-minutes."]}}